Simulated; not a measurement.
{"what": "The passage of one O atom through graphene with a divacancy whose 4 rim atoms are replaced by N.", "series": ["Non-metal atoms through graphene with a divacancy whose 4 rim atoms are replaced by N (the atom changes)", "O atoms through openings in graphene (the opening changes)"], "method": "Plane-wave PAW DFT in VASP 6.6.1, with Gaussian smearing of 0.05 eV, and a correction of the energy for the cell's dipole. Structures, and every value that names no other method, are from r²SCAN+rVV10 on a shifted 2×2 k-mesh, at its own lattice constant. Structures, paths and vibrations are on quicker settings (450 eV, coarser grids and softer datasets), and the values under energies are single points at 500 eV. At each minimum and top the next lower total moment was tried too. So was the next higher, if the free guest and the empty sheet have that much, if moments were opposed, or if the gap for turning a spin was under 1.2 eV. Where a low-lying state had two or more unpaired electrons on separate atoms, one start with those opposed was tried as well. The values of HSE06+D3(BJ), rev-vdW-DF2, RPBE+D3(0) are single points at those structures, from r²SCAN+rVV10's lowest spin state and any of another total within 0.4 eV, and not their own minima or saddles. D3 is added by the library dftd3, with no three-body term. Each value under energies includes the change that r²SCAN+rVV10 gave on a shifted 4×4 k-mesh. The periodic cell is neutral, with one guest, and the sheet free-standing, with no substrate or field. Spin is collinear, with no spin–orbit coupling. Energies are static, with no zero-point or thermal terms, except where they say so.", "search": "The learned potential PET-MAD-S 1.6 proposed the structures: it dropped the atom on up to ten spots of each face (or of one, where they're alike) and put it at 16 random places in the sheet, all within 2.5 Å of the defect's middle, and relaxed 3 ways through, of which 2 had their minima relaxed in DFT. The minima and tops given here were then relaxed in r²SCAN+rVV10, with every atom free and the cell fixed, by our own optimiser. A hop's images were roughly relaxed across it, each with a spring to its proposed place, and its saddle was then converged with no spring. A saddle's order was tested only in the guest's own vibrations. The atom was also dropped into the widest channel in r²SCAN+rVV10 itself, and straight over the potential's best landing if that lay within the sheet and no other drop had reached it. The potential disfavours an unbonded atom, so DFT also tried it in the widest straight channel, which promised no lower way. The path is the lowest over all those hops, which may be joined through copies by symmetry. Hops that looked far lower than the highest weren't climbed. No path was tried on which the atom stays behind in place of one of the sheet's, or carries one away, so a lower route may exist.", "lab_check": "This kind missed its only measured barrier: r²SCAN+rVV10 gives 4.2 eV for H through flat graphene, four times the 1.0 eV that one lab infers for it (Sun et al., arXiv:1912.09220), perhaps of another process. H's binding to graphene is within 3% of a value inferred from its lifetime on graphite, and Si's bond in graphene's vacancy within 4% of its imaged length. Six of seven observed sites or moments are right. The exception is H on h-BN, which is seen on B in a thin film, and here rests unbonded. Nothing is checked for the chalcogenides, or for a barrier at a defect.", "known_errors": "The search can miss a lower path or minimum. Two random cases that were searched again, harder and from another seed, gave the same within 1 meV, which is too few to say how often. The cell's size is still untested for atoms. The other functionals are at the main one's lattice constant, so part of their spread is strain. In graphene and h-BN, RPBE gains about 0.8 eV for each Å by which the sheet's bonds lengthen in all, which can be most of a low barrier, and rev-vdW-DF2 a third of that. ", "definitions": "A minimum counts if the guest has pulled none of the sheet's atoms from its place and lies within 3.3 Å of the defect's axis, or else only where no other was found. A landing is the lowest such one that an atom dropped from that side relaxed into, which can lie within the sheet, or any lower one on the paths at over 0.5 Å from the middle on that side, if the way from there has the same top. A barrier is the path's top over that landing, so it leaves out the energy to get away again afterwards. The binding energy is the free atom's and the empty sheet's, less that of the deepest minimum that counts, which needn't lie on the path. A height is over the sheet's middle plane, as that lies about the atom. ", "empty_sheet": {"cell": "C66N4", "lattice_constant_A": 2.456, "faces_are_alike": true, "widest_straight_channel_radius_to_the_nuclei_A": 1.91, "buckling_A": 0.31, "cell_moment_muB": 0, "about": "It was relaxed from the lowest form that an earlier search, in our DFT code, had found from starts near the plain cut. One whose atoms have hopped to other sites could be lower.", "largest_move_as_the_opening_relaxed_A": 0.17}, "free_atom_moment_muB": {"r²SCAN+rVV10": 2.0, "HSE06+D3(BJ)": 2.0, "rev-vdW-DF2": 2.0, "RPBE+D3(0)": 2.0}, "outcome": "The highest hop stays outside the sheet, on one face, so the crossing itself is easier than the barrier. In r²SCAN+rVV10 the top lies 1.1 eV under the free atom, so the barrier and any rate are only those of moving between two bound sites, and not of getting free. The top isn't a saddle, but the lowest point nearby at which the states of 0 and 2 μB cross in r²SCAN+rVV10, so this path changes its total spin there, and no rate is given. Only those two were calculated there. Each functional's energy is the mean of the two, with the weights at which r²SCAN+rVV10's forces cancel, and the top's moments, gaps and charge are those of the state of 2 μB. A second search, with the state of 0 μB begun from the triplet's orbitals so that those two spins could be opposed, lowered the crossing by 0.07 eV on the quicker settings. That state is the one used, and needn't be a pure singlet.", "energies": {"barrier_from_above_eV": {"r²SCAN+rVV10": 2.43, "HSE06+D3(BJ)": 2.64, "rev-vdW-DF2": 2.33, "RPBE+D3(0)": 2.21}, "binding_energy_eV": {"r²SCAN+rVV10": 3.51, "HSE06+D3(BJ)": 3.33, "rev-vdW-DF2": 3.81, "RPBE+D3(0)": 3.43}, "top_over_the_free_atom_eV": {"r²SCAN+rVV10": -1.08, "HSE06+D3(BJ)": -0.69, "rev-vdW-DF2": -1.48, "RPBE+D3(0)": -1.22}, "deepest_minimum_over_half_a_molecule_of_O₂_eV": {"r²SCAN+rVV10": -0.7, "HSE06+D3(BJ)": -0.65, "rev-vdW-DF2": -0.75, "RPBE+D3(0)": -0.55}, "top_over_half_a_molecule_of_O₂_eV": {"r²SCAN+rVV10": 1.73, "HSE06+D3(BJ)": 1.99, "rev-vdW-DF2": 1.58, "RPBE+D3(0)": 1.67}, "deepest_minimum_over_an_adatom_on_the_perfect_sheet_eV": {"r²SCAN+rVV10": -1.71, "HSE06+D3(BJ)": -1.73, "rev-vdW-DF2": -1.64, "RPBE+D3(0)": -1.61}, "top_over_an_adatom_on_the_perfect_sheet_eV": {"r²SCAN+rVV10": 0.72, "HSE06+D3(BJ)": 0.91, "rev-vdW-DF2": 0.7, "RPBE+D3(0)": 0.6}}, "agreement": {"barrier_from_above": "The 4 functionals span 0.43 eV (18% of r²SCAN+rVV10's value), and agree on the sign.", "binding_energy": "The 4 functionals span 0.48 eV (14% of r²SCAN+rVV10's value), and agree on the sign.", "top_over_the_free_atom": "The 4 functionals span 0.79 eV (73% of r²SCAN+rVV10's value), and agree on the sign."}, "landing_from_above": {"height_A": 1.21, "nearest_neighbours_A": {"C": [1.38, 1.38]}, "moment_in_the_guest's_paw_sphere_muB": 0.0, "guest_bader_charge_e": -1.17, "largest_move_of_a_sheet_atom_A": 1.19, "sheet_bonds_opened": ["C–C from 1.49 to 2.20 Å"], "cell_moment_muB": 0}, "top_of_the_path": {"height_A": 1.67, "nearest_neighbours_A": {"C": [1.37]}, "moment_in_the_guest's_paw_sphere_muB": 0.6, "guest_bader_charge_e": -0.74, "largest_move_of_a_sheet_atom_A": 0.87, "cell_moment_muB": {"r²SCAN+rVV10": 2.0, "HSE06+D3(BJ)": 2.0, "rev-vdW-DF2": 2.0, "RPBE+D3(0)": 2.0}, "energy_of_deforming_the_sheet_alone_eV": 1.34}, "held_in_the_widest_channel": {"about": "In r²SCAN+rVV10 on the quicker settings, with the atom held at the height at which that is narrowest, and all else roughly relaxed on a spring. It needn't be a minimum or a saddle.", "over_the_free_atom_eV": -0.65}, "path": {"about": "From above to below, in r²SCAN+rVV10 on the quicker settings and the coarser mesh. Energies count from the landing from above, and the images' include the smearing's entropy. Images are only roughly relaxed, on springs, and can lie a few per cent over a saddle. Of two humps in a hop that mirror each other only one was climbed. ", "steps": [{"minimum_eV": 0.0, "height_A": 1.21, "nearest_neighbours_A": {"C": [1.38, 1.38]}}, {"hop": "a copy of another by symmetry", "top_eV": 2.41, "images_height_A": [1.21, 1.28, 1.33, 1.67, 1.67, 1.55, 1.48, 1.37, 1.29, 1.56, 1.51, 1.42, 1.26], "images_eV": [0.0, 0.39, 0.47, 2.41, 2.36, 2.1, 1.92, 1.98, 2.05, 2.04, 1.31, 0.92, 0.79], "images_cell_moment_muB": [0.0, 0.0, 0.0, 2.0, 2.0, 0.0, 0.0, 0.0, 0.0, 2.0, 0.0, 0.0, 0.0], "its_top_is_a_crossing_of_the_states_of_muB": [0, 2], "its_dips_relaxed": [{"minimum_eV": 1.92, "height_A": 1.48, "nearest_neighbours_A": {"C": [1.43], "N": [1.51]}}]}, {"minimum_eV": 0.79, "height_A": 1.26, "nearest_neighbours_A": {"N": [1.25]}}, {"hop": "climbed", "top_eV": 2.34, "images_height_A": [1.27, 0.9, 0.45, -0.0, -0.43, -0.89, -1.26], "images_eV": [0.79, 1.04, 1.72, 2.34, 1.78, 1.06, 0.79], "images_cell_moment_muB": [0.0, 0.0, 0.0, 2.0, 0.0, 0.0, 0.0]}, {"minimum_eV": 0.79, "height_A": -1.26, "nearest_neighbours_A": {"N": [1.25]}}, {"hop": "climbed", "top_eV": 2.41, "images_height_A": [-1.26, -1.42, -1.51, -1.56, -1.29, -1.37, -1.48, -1.55, -1.67, -1.67, -1.33, -1.28, -1.21], "images_eV": [0.79, 0.92, 1.31, 2.04, 2.05, 1.98, 1.92, 2.1, 2.36, 2.41, 0.47, 0.39, 0.0], "images_cell_moment_muB": [0.0, 0.0, 0.0, 2.0, 0.0, 0.0, 0.0, 0.0, 2.0, 2.0, 0.0, 0.0, 0.0], "its_top_is_a_crossing_of_the_states_of_muB": [0, 2], "its_dips_relaxed": [{"minimum_eV": 1.92, "height_A": -1.48, "nearest_neighbours_A": {"C": [1.43], "N": [1.51]}}]}, {"minimum_eV": 0.0, "height_A": -1.21, "nearest_neighbours_A": {"C": [1.38, 1.38]}}], "crosses_this_far_from_the_axis_A": 0.7, "higher_paths_tops_eV": [2.73]}, "structures": {"about": "Cartesian positions in Å, from r²SCAN+rVV10, of the guest and then of 24 of the sheet's atoms about its way.", "cell": [[14.737, 0.0, 0.0], [-7.368, 12.762, 0.0], [0.0, 0.0, 14.0]], "empty": ["C -1.75 2.47 -0.07", "N -0.57 1.83 -0.16", "C -1.82 3.90 -0.04", "N 0.57 -1.83 0.15", "C 1.75 -2.47 0.07", "N 1.87 0.42 -0.16", "C 3.02 -0.28 -0.07", "C 0.58 2.49 -0.13", "C 1.87 1.75 -0.13", "C -0.60 4.62 -0.05", "C 0.62 3.92 -0.06", "C 2.99 -1.72 0.00", "C 4.23 -2.44 0.00", "C 4.29 0.38 -0.04", "C 5.51 -0.34 -0.02", "C 3.08 2.50 -0.06", "C 4.31 1.79 -0.05", "C 1.85 4.62 -0.04", "C 3.08 3.91 -0.04", "C -3.02 0.28 0.07", "N -1.87 -0.42 0.15", "C -2.99 1.73 0.00", "C -1.87 -1.75 0.13", "C -0.58 -2.49 0.13"], "landing_from_above": ["O 1.24 2.15 1.84", "C -1.87 2.53 0.28", "N -0.80 1.97 0.87", "C -1.88 3.93 0.07", "N 0.60 -1.80 -0.12", "C 1.77 -2.47 -0.08", "N 2.10 0.29 0.87", "C 3.12 -0.35 0.28", "C 0.28 2.67 1.01", "C 2.18 1.58 1.01", "C -0.65 4.65 0.14", "C 0.53 3.96 0.47", "C 3.03 -1.75 0.00", "C 4.26 -2.46 -0.15", "C 4.34 0.34 0.07", "C 5.55 -0.36 -0.13", "C 3.16 2.44 0.47", "C 4.35 1.76 0.14", "C 1.82 4.60 0.37", "C 3.07 3.87 0.37", "C -3.02 0.30 -0.08", "N -1.85 -0.38 -0.12", "C -3.04 1.75 0.00", "C -1.85 -1.72 -0.13", "C -0.56 -2.46 -0.13"], "top_of_the_path": ["O 1.69 1.97 2.08", "C -1.77 2.48 0.10", "N -0.59 1.85 0.32", "C -1.82 3.90 0.04", "N 0.58 -1.82 -0.25", "C 1.76 -2.47 -0.13", "N 1.89 0.34 0.48", "C 3.00 -0.29 0.19", "C 0.53 2.50 0.33", "C 1.88 1.75 0.74", "C -0.61 4.62 0.07", "C 0.62 3.92 0.17", "C 2.99 -1.74 -0.01", "C 4.23 -2.45 -0.02", "C 4.29 0.38 0.13", "C 5.50 -0.34 0.05", "C 3.10 2.51 0.27", "C 4.31 1.79 0.15", "C 1.84 4.62 0.13", "C 3.08 3.90 0.14", "C -3.02 0.28 -0.10", "N -1.87 -0.41 -0.21", "C -3.00 1.73 -0.02", "C -1.86 -1.73 -0.19", "C -0.57 -2.48 -0.20"]}, "run_times": ["r²SCAN+rVV10 relaxations of the perfect sheet's unit in VASP, at eight lattice constants (2 atoms): 292 s on 8 vCPUs (AMD EPYC).", "r²SCAN+rVV10 relaxation in VASP, with any trials of other spin states, 12 runs (70 to 71 atoms): 997 to 21,370 s each on 16 vCPUs (AMD EPYC, Intel Xeon).", "a search for resting places and paths, by the learned potential PET-MAD-S 1.6 (71 atoms): 1,254 s on 8 vCPUs (AMD EPYC).", "r²SCAN+rVV10 relaxation of one image across its path, in VASP, 63 runs (71 atoms): 686 to 10,110 s each on 16 vCPUs (AMD EPYC, Intel Xeon).", "r²SCAN+rVV10 search for the lowest crossing of two spin states, in VASP, 23 runs (71 atoms): 5,212 to 18,689 s each on 16 vCPUs (AMD EPYC, Intel Xeon).", "r²SCAN+rVV10 search for a saddle in VASP, which didn't settle, 3 runs (71 atoms): 7,295 to 10,306 s each on 16 vCPUs (AMD EPYC, Intel Xeon).", "r²SCAN+rVV10 search for a saddle in VASP, with the guest's vibrations and any trials of other spin states there, 3 runs (71 atoms): 3,187 to 28,134 s each on 16 vCPUs (AMD EPYC).", "single points in VASP, with any trials of other spin states, by r²SCAN+rVV10, rev-vdW-DF2, RPBE+D3(0), 4 runs (70 to 71 atoms): 3,658 to 15,910 s each on 16 vCPUs (AMD EPYC, Intel Xeon).", "single points in VASP, with any trials of other spin states, by r²SCAN+rVV10, HSE06+D3(BJ), 4 runs (70 to 71 atoms): 1,643 to 4,975 s each on 32 vCPUs (AMD EPYC, Intel Xeon).", "single points in VASP, with any trials of other spin states, by r²SCAN+rVV10 (70 atoms): 1,484 s on 16 vCPUs (AMD EPYC).", "single points in VASP, with any trials of other spin states, by r²SCAN+rVV10, rev-vdW-DF2, RPBE+D3(0), 2 runs (1 to 2 atoms): 398 to 596 s each on 8 vCPUs (AMD EPYC).", "single points in VASP, with any trials of other spin states, by r²SCAN+rVV10, HSE06+D3(BJ), 2 runs (1 to 2 atoms): 380 to 462 s each on 8 vCPUs (AMD EPYC).", "single points in VASP, with any trials of other spin states, by r²SCAN+rVV10 (1 atoms): 135 s on 8 vCPUs (AMD EPYC).", "r²SCAN+rVV10 relaxation in VASP, with any trials of other spin states (2 atoms): 500 s on 8 vCPUs (AMD EPYC)."]}